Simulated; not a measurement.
{"formula": "Y2Ag2Ga3", "space_group": "Cmcm", "property": "electric field gradients and quadrupole couplings", "method": {"name": "r²SCAN", "program": "dft", "known_error": "In our tests on 74 crystals, 83 quadrupole couplings of various elements lay typically 10% from the measured ones, and within 25% four times in five, though small ones can be far off."}, "notes": ["The gradients are for atoms at rest. Vzz is the tensor's principal value of largest size. A coupling is the size of eQVzz/h, for the isotope's tabulated quadrupole moment Q (Stone, IAEA, INDC(NDS)-0833, 2021). A site's number counts its element's sites in the structure's order."], "caution": "Some of these results are doubtful; see the notes after them.", "structure": {"cell": {"a": 4.233, "b": 18.68, "c": 7.256}, "sites": [["Y", "4c", 0, 0.0547, 0.25], ["Y", "4c", 0, 0.8454, 0.25], ["Ag", "8f", 0, 0.3131, 0.5551], ["Ga", "4c", 0, 0.2261, 0.25], ["Ga", "8f", 0, 0.4429, 0.0779]], "relaxed_in": "r²SCAN", "starting_structure": "a calculated one from the Alexandria database"}, "values": {"sites": {"Y1": {"Vzz_1e21_V_per_m2": 2.01, "asymmetry": 0.36}, "Y2": {"Vzz_1e21_V_per_m2": 3.79, "asymmetry": 0.36}, "Ag": {"Vzz_1e21_V_per_m2": -5.98, "asymmetry": 0.46}, "Ga1": {"Vzz_1e21_V_per_m2": -2.97, "asymmetry": 0.86, "Vzz_axis": "along a", "isotope": "69Ga", "quadrupole_coupling_size_MHz": 12.3, "highest_NQR_line_MHz": 6.86}, "Ga2": {"Vzz_1e21_V_per_m2": -2.23, "asymmetry": 0.05, "Vzz_axis": "towards a neighbouring Ga", "isotope": "69Ga", "quadrupole_coupling_size_MHz": 9.24, "highest_NQR_line_MHz": 4.62}}}, "ground_state": {"method": "r²SCAN", "program": "dft", "energy_above_hull_meV_per_atom": 43, "magnetic_order": "none"}, "notes_on_the_results": {"notes": ["By Löwdin's projections, Ga1's p orbital along the axis of Vzz holds 0.97 electrons, and the two across it 0.91 each on average; Ga2's p orbital along the axis of Vzz holds 0.83 electrons, and the two across it 0.88 each on average. These counts move charge from anions to cations, so they compare only between sites with like neighbours, and to about 0.03 electron. In our tests an imbalance of under 0.2 electron followed the gradient poorly.", "At Y1, Y2 and Ag, a coarser mesh of k-points may change the gradient by up to a quarter, or by 0.04 × 10²¹ V/m² where it is small.", "Where the asymmetry is near 1, Vzz's sign and axis say little."]}, "run_times": {"this_property": ["r²SCAN single point with electric field gradients, 2 runs (14 atoms): 20 s (360 k-points) and 26 s (756 k-points) on 16 vCPUs (AMD EPYC).", "r²SCAN single point (14 atoms, 360 k-points): 26 s on 16 vCPUs (AMD EPYC).", "Together these used 19 vCPU-minutes."]}}